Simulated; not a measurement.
{"formula": "BaSnO3", "space_group": "Pm-3m", "property": "the gap in a hybrid made for molecules, with unscreened exchange at long range", "method": {"name": "a long-range corrected hybrid, starting from the crystal as relaxed in r²SCAN", "program": "dft", "settings": {"hybrid": "CAM-B3LYP"}, "run_in": "CAM-B3LYP", "as_run": ["The DFT code calculated the crystal as relaxed in r²SCAN, with no atom moved, in CAM-B3LYP, which has 19% exact exchange at short range and 65% at long range, with parameters fitted to molecules."], "in_general": "CAM-B3LYP (Yanai et al., 2004) and LC-ωPBE (Vydrov and Scuseria, 2006) lack a crystal's screening. Spin–orbit coupling and zero-point motion are left out. Allowing for those, in our tests CAM-B3LYP's gaps were 1 to 3 eV too wide in semiconductors and main-group oxides, and LC-ωPBE's 4 to 5, reaching 5 and 7 with partly filled d shells. CAM-B3LYP was within about 1 eV in alkali halides and alkaline-earth fluorides. The DFT code gives the levels and the moments. Our own scripts find the band edges, taking levels between the k-mesh's points from a like hybrid of shorter range."}, "notes": ["The DFT code calculated the crystal as relaxed in r²SCAN, with no atom moved, in CAM-B3LYP, which has 19% exact exchange at short range and 65% at long range, with parameters fitted to molecules."], "values": {"band_gap_by_CAM-B3LYP_in_eV": 5.53}, "structure": {"cell": {"a": 4.131}, "sites": [["Ba", "1a", 0, 0, 0], ["Sn", "1b", 0.5, 0.5, 0.5], ["O", "3c", 0, 0.5, 0.5]], "relaxed_in": "r²SCAN", "starting_structure": "a measured one from the Crystallography Open Database"}, "notes_on_the_results": {"notes": ["Band gap (CAM-B3LYP): 5.53 eV, indirect, from R to Γ. The least direct gap is 5.95 eV, at Γ. r²SCAN's own gap is 1.56 eV, and its least direct gap is 2.04 eV."]}, "run_times": {"this_calculation": ["CAM-B3LYP single point (5 atoms, 128 k-points): 18 s on 16 vCPUs (Intel Xeon)."]}}